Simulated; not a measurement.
{"material": "Ga on AlN(000-1)", "family": "contacts to nitride semiconductors", "design": {"semiconductor": "AlN", "face": "(000-1)", "contact": "Ga"}, "name": "Ga on AlN(000-1)", "semiconductor": "AlN", "semiconductor_face": "(000-1)", "contact": "Ga", "contact_structure": "α-gallium", "contact_space_group": "Cmce", "spin": "none, so any magnetic order is left out", "terminating_element": null, "segregated_element": null, "method": "Periodic cells of alternating semiconductor and contact, each with two interfaces and its own orientation of the contact, which takes the strain. The learned potential PET-MAD chose each cell's endings and arrangement. Our DFT code then relaxed all but the semiconductor's middle in r²SCAN (PAW, 480 eV). A barrier joins r²SCAN's Fermi level to the bulk's HSE06 band edges through the electrostatic potential in that middle, with spin–orbit coupling in the valence edge. It is the named face's, and the interface energy is the mean of that face's and the opposite one's. The interface energy is against the bulk semiconductor and the strained contact, whose strain energy is the learned potential's, at the chemical potentials given, which are in the middle of any range that is left free, and against the pure element for any added atoms. That with no reservoir has each cell at the potentials that favour it least, of those that the two crystals allow. A relaxation has settled once its forces are under 0.12 eV/Å and the next step promises under 0.03 eV, or once they are under 0.35 eV/Å and two steps have gained under 0.03 eV.", "check_against_measurements": {"summary": "This method failed its comparison with measurements on such contacts. Against published electron barriers of 13 contacts on GaN and AlN, it was 1.16 eV off (root mean square), though studies of n-type and p-type layers differ by more than that among themselves. Within one study, the difference between two contacts was 1.00 eV off, which is worse than the 0.42 eV of predicting none. AlGaN₂, BN, most compounds and interface energies are unchecked. That comparison came before the search was made to favour stoichiometric faces, and a rerun of most of its cases was still worse than predicting none. The calculated gaps of GaN and AlN are 3.15 and 5.61 eV, against a measured 3.43 (Liu et al., MRS Proceedings) and 6.02 (Physical Review B 82, 075208, 2010). So these values are this method's, and aren't known to be a real contact's.", "properties": {}}, "notes": ["on this polar face the barrier is rough, as the potential's slope in the semiconductor's middle is followed in a straight line to the face", "every interface is clean and at 0 K; the search lets the outer 3 to 4 Å of each crystal mix, which for a reactive metal can take up most or all of the contact, as that may be only 11 Å thick", "the search is short and can miss the lowest arrangement, and the barriers have no image lowering or band bending", "the k-mesh is shifted to leave out the zone's centre, so states at a band's very edge aren't sampled; a negative barrier means that the Fermi level lies in the band, and its size is rough", "VASP supplied the band edges' small steps from the k-mesh to the true extrema, and the spin–orbit shift", "in choosing the cells, any more or less N than a stoichiometric face has was priced at whichever end of the semiconductor's range of chemical potentials favours it least", "the search could add or remove outer atoms, so the element that meets the contact needn't be the one that usually ends this face"], "caution": "Some of these results are doubtful; see the notes after them.", "electron_barrier_eV": 2.53, "hole_barrier_eV": 3.07, "hse06_band_gap_eV": 5.61, "interface_energy_J_per_m2": 1.63, "interface_energy_with_no_reservoir_J_per_m2": 1.64, "values_are": "means over the cells", "cells_without_a_result": 0, "barrier_standard_error_eV": 0.16, "barrier_standard_error_is": "from the 0.27 eV by which such a contact's cells usually scatter", "chemical_potentials_against_the_elements_eV": {"Al": -1.63, "N": -1.63, "Ga": 0.0}, "cells": [{"contact_face": "(100)", "contact_strains_percent": [6.2, 3.0], "area_angstrom2": 75.2, "formula": "Al81Ga52N81", "electron_barrier_eV": 2.5, "hole_barrier_eV": 3.1, "interface_energy_J_per_m2": 1.72, "rough_electron_barrier_at_the_opposite_face_eV": 2.18, "k_mesh": [4, 4, 1], "largest_force_eV_per_angstrom": 0.059, "relaxation_settled": true, "thickest_mixed_layer_angstrom": 0.0, "contact_atoms": 52, "contact_atoms_over_3.6_angstrom_from_the_semiconductors": 33, "structure_from_the_learned_potential": {"lattice_angstrom": [[9.318, 0.0, 0.0], [4.659, 8.069, 0.0], [2.318, -0.545, 35.67]], "species": ["Ga", "Ga", "Ga", "Ga", "Ga", "Ga", "Ga", "Ga", "Ga", "Ga", "Ga", "Ga", "Al", "Al", "Al", "Al", "Al", "Al", "Al", "Al", "Al", "N", "N", "N", "N", "N", "N", "N", "N", "N", "Al", "Al", "Al", "Al", "Al", "Al", "Al", "Al", "Al", "N", "N", "N", "N", "N", "N", "N", "N", "N", "Al", "Al", "Al", "Al", "Al", "Al", "Al", "Al", "Al", "N", "N", "N", "N", "N", "N", "N", "N", "N", "Al", "Al", "Al", "Al", "Al", "Al", "Al", "Al", "Al", "N", "N", "N", "N", "N", "N", "N", "N", "N", "Al", "Al", "Al", "Al", "Al", "Al", "Al", "Al", "Al", "N", "N", "N", "N", "N", "N", "N", "N", "N", "Al", "Al", "Al", "Al", "Al", "Al", "Al", "Al", "Al", "N", "N", "N", "N", "N", "N", "N", "N", "N", "Al", "Al", "Al", "Al", "Al", "Al", "Al", "Al", "Al", "N", "N", "N", "N", "N", "N", "N", "N", "N", "Al", "Al", "Al", "Al", "Al", "Al", "Al", "Al", "Al", "N", "N", "N", "N", "N", "N", "N", "N", "N", "Al", "Al", "Al", "Al", "Al", "Al", "Al", "Al", "Al", "N", "N", "N", "N", "N", "N", "N", "N", "N", "Ga", "Ga", "Ga", "Ga", "Ga", "Ga", "Ga", "Ga", "Ga", "Ga", "Ga", "Ga", "Ga", "Ga", "Ga", "Ga", "Ga", "Ga", "Ga", "Ga", "Ga", "Ga", "Ga", "Ga", "Ga", "Ga", "Ga", "Ga", "Ga", "Ga", "Ga", "Ga", "Ga", "Ga", "Ga", "Ga", "Ga", "Ga", "Ga", "Ga"], "cartesian_positions_angstrom": [[8.456, 2.924, -15.412], [9.884, 5.402, -14.846], [7.846, 3.236, -12.89], [2.223, 2.34, -13.035], [4.758, 2.775, -12.843], [6.098, 5.258, -12.839], [3.443, 5.369, -13.006], [13.802, 7.733, -12.833], [6.652, 0.866, -12.854], [10.266, 4.452, -12.501], [7.11, 7.802, -12.863], [9.579, 6.986, -12.604], [7.77, 2.7, -10.211], [4.662, 2.69, -10.217], [10.869, 2.716, -10.246], [6.197, 0.007, -10.211], [6.217, 5.362, -10.249], [4.651, 8.067, -10.247], [9.354, 5.388, -10.186], [3.103, 5.38, -10.252], [7.756, 8.038, -10.243], [6.215, 3.574, -9.659], [9.318, 3.579, -9.632], [10.904, 6.297, -9.633], [7.762, 0.905, -9.675], [7.769, 6.253, -9.663], [3.11, 3.592, -9.679], [4.664, 6.269, -9.681], [1.549, 0.91, -9.702], [4.636, 0.894, -9.683], [6.213, 3.585, -7.728], [9.32, 3.583, -7.713], [3.106, 3.59, -7.734], [10.883, 6.282, -7.713], [7.765, 0.899, -7.734], [7.764, 6.27, -7.733], [4.661, 6.274, -7.745], [1.551, 0.901, -7.752], [4.651, 0.896, -7.736], [9.323, 5.382, -7.178], [7.765, 2.688, -7.174], [12.432, 5.378, -7.175], [6.211, 5.377, -7.181], [7.759, 8.067, -7.191], [9.32, 0.001, -7.192], [4.656, 2.688, -7.186], [6.209, 0.009, -7.18], [10.876, 2.687, -7.18], [0.002, -0.001, -5.264], [10.874, 2.688, -5.258], [12.428, 5.379, -5.256], [7.763, 8.069, -5.264], [4.659, 2.689, -5.261], [6.212, 5.38, -5.259], [10.871, 8.072, -5.257], [7.765, 2.689, -5.255], [9.319, 5.381, -5.256], [7.766, 0.895, -4.692], [9.319, 3.586, -4.693], [10.872, 6.277, -4.693], [1.553, 0.895, -4.693], [3.107, 3.585, -4.691], [4.661, 6.277, -4.691], [4.656, 0.896, -4.694], [6.211, 3.586, -4.692], [7.765, 6.276, -4.693], [7.765, 0.897, -2.781], [9.318, 3.586, -2.781], [10.871, 6.276, -2.781], [1.553, 0.897, -2.781], [3.106, 3.586, -2.781], [4.659, 6.276, -2.781], [4.659, 0.897, -2.781], [6.212, 3.586, -2.781], [7.765, 6.276, -2.781], [0.0, 0.0, -2.193], [10.871, 2.69, -2.193], [12.424, 5.38, -2.193], [7.765, 8.069, -2.193], [4.659, 2.69, -2.193], [6.212, 5.38, -2.193], [10.871, 8.069, -2.193], [7.765, 2.69, -2.193], [9.318, 5.38, -2.193], [0.0, 0.0, -0.294], [10.871, 2.69, -0.294], [12.424, 5.38, -0.294], [7.765, 8.069, -0.294], [4.659, 2.69, -0.294], [6.212, 5.38, -0.294], [10.871, 8.069, -0.294], [7.765, 2.69, -0.294], [9.318, 5.38, -0.294], [7.765, 0.897, 0.294], [9.318, 3.586, 0.294], [10.871, 6.276, 0.294], [1.553, 0.897, 0.294], [3.106, 3.586, 0.294], [4.659, 6.276, 0.294], [4.659, 0.897, 0.294], [6.212, 3.586, 0.294], [7.765, 6.276, 0.294], [7.765, 0.897, 2.193], [9.318, 3.586, 2.193], [10.871, 6.276, 2.193], [1.553, 0.897, 2.193], [3.106, 3.586, 2.193], [4.659, 6.276, 2.193], [4.659, 0.897, 2.193], [6.212, 3.586, 2.193], [7.765, 6.276, 2.193], [0.0, 0.0, 2.781], [10.871, 2.69, 2.781], [12.424, 5.38, 2.781], [7.765, 8.069, 2.781], [4.659, 2.69, 2.781], [6.212, 5.38, 2.781], [10.871, 8.069, 2.781], [7.765, 2.69, 2.781], [9.318, 5.38, 2.781], [0.0, -0.001, 4.675], [10.872, 2.691, 4.676], [12.425, 5.378, 4.674], [7.765, 8.071, 4.675], [4.66, 2.692, 4.674], [6.211, 5.379, 4.675], [10.873, 8.068, 4.675], [7.765, 2.69, 4.67], [9.321, 5.378, 4.675], [7.766, 0.899, 5.278], [9.316, 3.583, 5.279], [10.875, 6.273, 5.284], [1.55, 0.899, 5.278], [3.107, 3.587, 5.291], [4.655, 6.275, 5.285], [4.662, 0.899, 5.273], [6.214, 3.584, 5.281], [7.766, 6.274, 5.268], [1.546, 0.902, 7.165], [7.766, 6.274, 7.15], [4.664, 0.905, 7.157], [6.214, 3.583, 7.167], [7.764, 0.9, 7.162], [9.315, 3.582, 7.165], [4.649, 6.274, 7.175], [10.882, 6.268, 7.174], [3.107, 3.591, 7.185], [3.109, 0.002, 7.734], [6.21, 5.378, 7.762], [13.967, 8.071, 7.782], [6.216, 0.0, 7.767], [10.866, 2.696, 7.789], [9.32, 5.374, 7.761], [4.666, 2.694, 7.793], [7.764, 2.685, 7.807], [12.428, 5.375, 7.831], [3.111, -0.0, 9.599], [6.22, 5.39, 9.632], [4.651, 8.073, 9.664], [6.211, -0.004, 9.639], [1.545, 2.693, 9.674], [9.315, 5.379, 9.634], [4.673, 2.694, 9.681], [7.762, 2.686, 9.697], [12.432, 5.369, 9.743], [7.771, 6.282, 10.202], [1.556, 0.889, 10.203], [4.662, 0.892, 10.224], [7.752, 0.887, 10.31], [6.219, 3.609, 10.302], [4.679, 6.284, 10.29], [9.308, 3.594, 10.3], [10.859, 6.277, 10.26], [3.109, 3.558, 10.316], [7.539, 0.712, 12.268], [6.362, 3.92, 12.24], [5.138, 6.477, 12.205], [7.804, 6.446, 12.228], [4.456, 0.695, 12.196], [10.516, 6.491, 12.187], [3.103, 3.064, 12.233], [1.822, 0.756, 12.154], [9.176, 3.834, 12.256], [11.046, 4.536, 13.84], [7.6, 2.628, 14.117], [12.547, 6.793, 13.914], [4.495, 4.472, 13.914], [5.368, 1.414, 14.412], [7.653, 5.857, 14.783], [0.353, 1.098, 14.087], [8.707, 7.971, 16.112], [10.809, 2.764, 15.765], [5.672, 5.086, 16.288], [6.842, -0.283, 15.925], [4.115, 3.001, 16.05], [9.96, 5.434, 16.011], [6.097, 7.803, 15.949], [8.166, 3.544, 16.488], [4.657, 6.759, 18.031], [7.517, 1.365, 17.823], [2.498, 3.545, 18.095], [8.908, 7.091, 18.629], [0.712, 1.339, 17.969], [7.421, 5.052, 18.448], [11.471, 6.121, 18.06], [5.028, 1.577, 17.978], [9.516, 4.671, 20.487], [8.034, 8.288, 20.708], [7.662, 0.965, 20.463], [5.294, 5.179, 20.096], [10.793, 7.038, 20.521], [4.184, 2.658, 20.111], [7.201, 3.519, 20.588], [5.445, 7.834, 20.503]]}, "structure_relaxed_in_r2scan": {"lattice_angstrom": [[9.318, 0.0, 0.0], [4.659, 8.069, 0.0], [2.432, -0.524, 35.658]], "species": ["Ga", "Ga", "Ga", "Ga", "Ga", "Ga", "Ga", "Ga", "Ga", "Ga", "Ga", "Ga", "Al", "Al", "Al", "Al", "Al", "Al", "Al", "Al", "Al", "N", "N", "N", "N", "N", "N", "N", "N", "N", "Al", "Al", "Al", "Al", "Al", "Al", "Al", "Al", "Al", "N", "N", "N", "N", "N", "N", "N", "N", "N", "Al", "Al", "Al", "Al", "Al", "Al", "Al", "Al", "Al", "N", "N", "N", "N", "N", "N", "N", "N", "N", "Al", "Al", "Al", "Al", "Al", "Al", "Al", "Al", "Al", "N", "N", "N", "N", "N", "N", "N", "N", "N", "Al", "Al", "Al", "Al", "Al", "Al", "Al", "Al", "Al", "N", "N", "N", "N", "N", "N", "N", "N", "N", "Al", "Al", "Al", "Al", "Al", "Al", "Al", "Al", "Al", "N", "N", "N", "N", "N", "N", "N", "N", "N", "Al", "Al", "Al", "Al", "Al", "Al", "Al", "Al", "Al", "N", "N", "N", "N", "N", "N", "N", "N", "N", "Al", "Al", "Al", "Al", "Al", "Al", "Al", "Al", "Al", "N", "N", "N", "N", "N", "N", "N", "N", "N", "Al", "Al", "Al", "Al", "Al", "Al", "Al", "Al", "Al", "N", "N", "N", "N", "N", "N", "N", "N", "N", "Ga", "Ga", "Ga", "Ga", "Ga", "Ga", "Ga", "Ga", "Ga", "Ga", "Ga", "Ga", "Ga", "Ga", "Ga", "Ga", "Ga", "Ga", "Ga", "Ga", "Ga", "Ga", "Ga", "Ga", "Ga", "Ga", "Ga", "Ga", "Ga", "Ga", "Ga", "Ga", "Ga", "Ga", "Ga", "Ga", "Ga", "Ga", "Ga", "Ga"], "cartesian_positions_angstrom": [[8.415, 2.832, -15.33], [9.724, 5.283, -14.966], [7.781, 3.216, -12.858], [2.351, 2.194, -12.918], [4.858, 2.8, -12.834], [6.037, 5.244, -12.844], [3.364, 5.379, -12.933], [13.728, 7.723, -12.789], [6.59, 0.768, -12.846], [10.293, 4.327, -12.59], [7.065, 7.694, -12.799], [9.513, 6.814, -12.664], [7.775, 2.71, -10.26], [4.667, 2.698, -10.254], [10.876, 2.712, -10.276], [6.203, 0.015, -10.274], [6.215, 5.367, -10.27], [4.654, 8.07, -10.267], [9.348, 5.394, -10.261], [3.117, 5.39, -10.287], [7.742, 8.051, -10.283], [6.217, 3.577, -9.648], [9.325, 3.591, -9.641], [10.901, 6.301, -9.659], [7.76, 0.912, -9.672], [7.77, 6.26, -9.661], [3.114, 3.597, -9.674], [4.67, 6.275, -9.658], [1.545, 0.914, -9.673], [4.637, 0.895, -9.696], [6.216, 3.586, -7.749], [9.322, 3.59, -7.743], [3.108, 3.593, -7.762], [10.883, 6.286, -7.755], [7.765, 0.904, -7.761], [7.767, 6.272, -7.759], [4.664, 6.277, -7.759], [1.55, 0.904, -7.764], [4.651, 0.897, -7.771], [9.326, 5.387, -7.172], [7.769, 2.692, -7.163], [12.429, 5.382, -7.169], [6.215, 5.379, -7.166], [7.761, 8.07, -7.181], [9.316, 0.004, -7.175], [4.657, 2.688, -7.178], [6.208, 0.011, -7.178], [10.878, 2.694, -7.169], [0.0, 0.002, -5.271], [10.874, 2.691, -5.268], [12.426, 5.382, -5.268], [7.764, 8.071, -5.274], [4.658, 2.69, -5.271], [6.213, 5.381, -5.266], [10.87, 8.074, -5.272], [7.766, 2.691, -5.264], [9.321, 5.384, -5.269], [7.765, 0.897, -4.682], [9.32, 3.589, -4.683], [10.873, 6.28, -4.684], [1.554, 0.898, -4.684], [3.108, 3.588, -4.682], [4.661, 6.279, -4.682], [4.658, 0.898, -4.684], [6.211, 3.586, -4.683], [7.767, 6.278, -4.683], [7.765, 0.897, -2.781], [9.318, 3.586, -2.781], [10.871, 6.276, -2.781], [1.553, 0.897, -2.781], [3.106, 3.586, -2.781], [4.659, 6.276, -2.781], [4.659, 0.897, -2.781], [6.212, 3.586, -2.781], [7.765, 6.276, -2.781], [0.0, 0.0, -2.193], [10.871, 2.69, -2.193], [12.424, 5.38, -2.193], [7.765, 8.069, -2.193], [4.659, 2.69, -2.193], [6.212, 5.38, -2.193], [10.871, 8.069, -2.193], [7.765, 2.69, -2.193], [9.318, 5.38, -2.193], [0.0, 0.0, -0.294], [10.871, 2.69, -0.294], [12.424, 5.38, -0.294], [7.765, 8.069, -0.294], [4.659, 2.69, -0.294], [6.212, 5.38, -0.294], [10.871, 8.069, -0.294], [7.765, 2.69, -0.294], [9.318, 5.38, -0.294], [7.765, 0.897, 0.294], [9.318, 3.586, 0.294], [10.871, 6.276, 0.294], [1.553, 0.897, 0.294], [3.106, 3.586, 0.294], [4.659, 6.276, 0.294], [4.659, 0.897, 0.294], [6.212, 3.586, 0.294], [7.765, 6.276, 0.294], [7.765, 0.897, 2.193], [9.318, 3.586, 2.193], [10.871, 6.276, 2.193], [1.553, 0.897, 2.193], [3.106, 3.586, 2.193], [4.659, 6.276, 2.193], [4.659, 0.897, 2.193], [6.212, 3.586, 2.193], [7.765, 6.276, 2.193], [0.0, 0.0, 2.781], [10.871, 2.69, 2.781], [12.424, 5.38, 2.781], [7.765, 8.069, 2.781], [4.659, 2.69, 2.781], [6.212, 5.38, 2.781], [10.871, 8.069, 2.781], [7.765, 2.69, 2.781], [9.318, 5.38, 2.781], [-0.002, 0.001, 4.682], [10.87, 2.692, 4.683], [12.424, 5.379, 4.681], [7.763, 8.072, 4.685], [4.658, 2.693, 4.682], [6.21, 5.38, 4.683], [10.871, 8.069, 4.682], [7.764, 2.691, 4.678], [9.319, 5.379, 4.683], [7.764, 0.901, 5.268], [9.314, 3.584, 5.269], [10.875, 6.275, 5.273], [1.547, 0.9, 5.268], [3.105, 3.589, 5.28], [4.654, 6.277, 5.274], [4.662, 0.901, 5.262], [6.213, 3.586, 5.27], [7.764, 6.275, 5.259], [1.542, 0.904, 7.17], [7.766, 6.276, 7.157], [4.662, 0.906, 7.161], [6.212, 3.586, 7.17], [7.763, 0.902, 7.167], [9.313, 3.584, 7.169], [4.647, 6.275, 7.18], [10.882, 6.27, 7.177], [3.105, 3.594, 7.189], [3.105, 0.007, 7.706], [6.208, 5.38, 7.74], [13.964, 8.071, 7.763], [6.214, 0.001, 7.746], [10.863, 2.698, 7.767], [9.321, 5.376, 7.738], [4.662, 2.696, 7.768], [7.762, 2.689, 7.782], [12.426, 5.377, 7.809], [3.105, 0.003, 9.589], [6.218, 5.395, 9.633], [4.646, 8.073, 9.67], [6.206, -0.003, 9.638], [1.539, 2.694, 9.675], [9.317, 5.386, 9.632], [4.665, 2.694, 9.676], [7.76, 2.691, 9.697], [12.428, 5.373, 9.749], [7.772, 6.29, 10.146], [1.551, 0.888, 10.169], [4.654, 0.893, 10.181], [7.748, 0.894, 10.282], [6.213, 3.609, 10.26], [4.677, 6.287, 10.264], [9.305, 3.602, 10.267], [10.858, 6.282, 10.237], [3.104, 3.559, 10.281], [7.477, 0.704, 12.256], [6.356, 3.926, 12.223], [5.137, 6.45, 12.216], [7.807, 6.417, 12.203], [4.448, 0.694, 12.172], [10.536, 6.501, 12.207], [3.081, 3.058, 12.224], [1.835, 0.764, 12.139], [9.184, 3.894, 12.243], [11.062, 4.531, 13.848], [7.669, 2.633, 14.079], [12.585, 6.793, 13.936], [4.499, 4.419, 13.918], [5.384, 1.511, 14.348], [7.623, 5.891, 14.808], [0.378, 1.032, 14.082], [8.73, 8.044, 16.073], [10.818, 2.775, 15.749], [5.668, 5.033, 16.416], [6.826, -0.277, 15.92], [4.101, 3.026, 16.09], [9.954, 5.474, 16.017], [6.084, 7.821, 16.007], [8.202, 3.546, 16.449], [4.663, 6.791, 18.053], [7.464, 1.41, 17.853], [2.558, 3.469, 18.182], [8.97, 7.036, 18.631], [0.68, 1.421, 18.015], [7.482, 4.984, 18.497], [11.491, 6.078, 18.072], [4.96, 1.567, 18.043], [9.436, 4.535, 20.462], [8.129, 8.232, 20.764], [7.729, 0.876, 20.451], [5.271, 5.205, 20.138], [10.793, 6.953, 20.568], [4.294, 2.605, 20.301], [7.028, 3.448, 20.6], [5.543, 7.767, 20.505]]}}, {"contact_face": "(130)", "contact_strains_percent": [4.8, 3.0], "area_angstrom2": 75.2, "formula": "Al81Ga54N81", "electron_barrier_eV": 2.62, "hole_barrier_eV": 2.99, "interface_energy_J_per_m2": 1.66, "rough_electron_barrier_at_the_opposite_face_eV": 2.47, "k_mesh": [4, 4, 1], "largest_force_eV_per_angstrom": 0.078, "relaxation_settled": true, "thickest_mixed_layer_angstrom": 0.0, "contact_atoms": 54, "contact_atoms_over_3.6_angstrom_from_the_semiconductors": 36, "structure_from_the_learned_potential": {"lattice_angstrom": [[9.318, 0.0, 0.0], [4.659, 8.069, 0.0], [-4.696, -1.197, 36.657]], "species": ["Ga", "Ga", "Ga", "Ga", "Ga", "Ga", "Ga", "Ga", "Ga", "Ga", "Ga", "Ga", "Ga", "Ga", "Ga", "Al", "Al", "Al", "Al", "Al", "Al", "Al", "Al", "Al", "N", "N", "N", "N", "N", "N", "N", "N", "N", "Al", "Al", "Al", "Al", "Al", "Al", "Al", "Al", "Al", "N", "N", "N", "N", "N", "N", "N", "N", "N", "Al", "Al", "Al", "Al", "Al", "Al", "Al", "Al", "Al", "N", "N", "N", "N", "N", "N", "N", "N", "N", "Al", "Al", "Al", "Al", "Al", "Al", "Al", "Al", "Al", "N", "N", "N", "N", "N", "N", "N", "N", "N", "Al", "Al", "Al", "Al", "Al", "Al", "Al", "Al", "Al", "N", "N", "N", "N", "N", "N", "N", "N", "N", "Al", "Al", "Al", "Al", "Al", "Al", "Al", "Al", "Al", "N", "N", "N", "N", "N", "N", "N", "N", "N", "Al", "Al", "Al", "Al", "Al", "Al", "Al", "Al", "Al", "N", "N", "N", "N", "N", "N", "N", "N", "N", "Al", "Al", "Al", "Al", "Al", "Al", "Al", "Al", "Al", "N", "N", "N", "N", "N", "N", "N", "N", "N", "Al", "Al", "Al", "Al", "Al", "Al", "Al", "Al", "Al", "N", "N", "N", "N", "N", "N", "N", "N", "N", "Ga", "Ga", "Ga", "Ga", "Ga", "Ga", "Ga", "Ga", "Ga", "Ga", "Ga", "Ga", "Ga", "Ga", "Ga", "Ga", "Ga", "Ga", "Ga", "Ga", "Ga", "Ga", "Ga", "Ga", "Ga", "Ga", "Ga", "Ga", "Ga", "Ga", "Ga", "Ga", "Ga", "Ga", "Ga", "Ga", "Ga", "Ga", "Ga"], "cartesian_positions_angstrom": [[12.036, 5.91, -15.338], [5.223, 1.894, -15.082], [10.242, 1.218, -14.747], [4.206, -0.478, -14.668], [7.67, 4.866, -14.814], [11.113, 7.404, -13.142], [4.528, 3.032, -12.884], [9.03, 5.82, -12.701], [3.051, 5.143, -12.904], [2.042, 2.534, -12.784], [8.911, 3.219, -12.941], [5.951, 5.325, -12.841], [4.582, 7.621, -12.957], [7.226, 8.007, -12.803], [6.759, 1.805, -12.646], [4.679, 2.688, -10.263], [3.094, 5.368, -10.262], [6.225, 0.018, -10.243], [9.303, 5.405, -10.189], [1.561, 2.687, -10.219], [6.217, 5.371, -10.232], [0.011, -0.024, -10.261], [7.777, 2.688, -10.213], [7.734, 8.067, -10.225], [3.121, 3.582, -9.658], [10.878, 6.296, -9.674], [9.327, 3.597, -9.666], [4.654, 0.887, -9.706], [7.786, 0.886, -9.677], [6.227, 3.58, -9.66], [4.651, 6.26, -9.679], [7.741, 6.283, -9.626], [1.528, 0.895, -9.648], [3.112, 3.587, -7.737], [10.876, 6.282, -7.738], [6.215, 3.585, -7.734], [4.657, 0.896, -7.753], [9.323, 3.59, -7.729], [7.773, 0.892, -7.735], [4.656, 6.271, -7.742], [7.755, 6.28, -7.718], [1.545, 0.895, -7.729], [12.422, 5.379, -7.179], [6.212, 0.006, -7.19], [7.771, 2.686, -7.184], [4.663, 2.684, -7.186], [9.32, 5.384, -7.183], [10.873, 2.691, -7.18], [7.766, 8.076, -7.18], [6.206, 5.376, -7.173], [13.975, 8.061, -7.176], [-0.0, -0.003, -5.258], [10.873, 2.69, -5.26], [12.424, 5.379, -5.26], [7.767, 8.072, -5.26], [4.66, 2.687, -5.263], [6.21, 5.378, -5.256], [10.871, 8.072, -5.264], [7.767, 2.689, -5.261], [9.32, 5.381, -5.26], [7.764, 0.896, -4.692], [9.319, 3.587, -4.692], [10.871, 6.278, -4.693], [1.552, 0.896, -4.692], [3.108, 3.585, -4.692], [4.658, 6.274, -4.688], [4.66, 0.896, -4.691], [6.213, 3.583, -4.692], [7.764, 6.277, -4.694], [7.765, 0.897, -2.781], [9.318, 3.586, -2.781], [10.871, 6.276, -2.781], [1.553, 0.897, -2.781], [3.106, 3.586, -2.781], [4.659, 6.276, -2.781], [4.659, 0.897, -2.781], [6.212, 3.586, -2.781], [7.765, 6.276, -2.781], [0.0, 0.0, -2.193], [10.871, 2.69, -2.193], [12.424, 5.38, -2.193], [7.765, 8.069, -2.193], [4.659, 2.69, -2.193], [6.212, 5.38, -2.193], [10.871, 8.069, -2.193], [7.765, 2.69, -2.193], [9.318, 5.38, -2.193], [0.0, 0.0, -0.294], [10.871, 2.69, -0.294], [12.424, 5.38, -0.294], [7.765, 8.069, -0.294], [4.659, 2.69, -0.294], [6.212, 5.38, -0.294], [10.871, 8.069, -0.294], [7.765, 2.69, -0.294], [9.318, 5.38, -0.294], [7.765, 0.897, 0.294], [9.318, 3.586, 0.294], [10.871, 6.276, 0.294], [1.553, 0.897, 0.294], [3.106, 3.586, 0.294], [4.659, 6.276, 0.294], [4.659, 0.897, 0.294], [6.212, 3.586, 0.294], [7.765, 6.276, 0.294], [7.765, 0.897, 2.193], [9.318, 3.586, 2.193], [10.871, 6.276, 2.193], [1.553, 0.897, 2.193], [3.106, 3.586, 2.193], [4.659, 6.276, 2.193], [4.659, 0.897, 2.193], [6.212, 3.586, 2.193], [7.765, 6.276, 2.193], [0.0, 0.0, 2.781], [10.871, 2.69, 2.781], [12.424, 5.38, 2.781], [7.765, 8.069, 2.781], [4.659, 2.69, 2.781], [6.212, 5.38, 2.781], [10.871, 8.069, 2.781], [7.765, 2.69, 2.781], [9.318, 5.38, 2.781], [0.001, 0.002, 4.676], [10.871, 2.689, 4.675], [12.424, 5.378, 4.676], [7.766, 8.069, 4.676], [4.657, 2.689, 4.675], [6.214, 5.381, 4.676], [10.872, 8.07, 4.672], [7.768, 2.69, 4.676], [9.319, 5.378, 4.675], [7.764, 0.896, 5.279], [9.322, 3.585, 5.288], [10.869, 6.277, 5.275], [1.554, 0.898, 5.286], [3.101, 3.583, 5.284], [4.657, 6.278, 5.273], [4.66, 0.895, 5.276], [6.212, 3.584, 5.269], [7.77, 6.276, 5.28], [6.211, 3.583, 7.153], [10.868, 6.276, 7.16], [4.658, 0.896, 7.162], [4.656, 6.281, 7.16], [7.774, 6.276, 7.17], [7.765, 0.898, 7.167], [3.095, 3.58, 7.176], [9.327, 3.583, 7.183], [1.554, 0.901, 7.18], [6.212, 5.378, 7.742], [4.657, 2.688, 7.766], [12.417, 5.38, 7.763], [7.765, 2.692, 7.77], [10.868, 8.066, 7.779], [3.11, 0.002, 7.783], [9.33, 5.378, 7.793], [9.318, 0.006, 7.779], [1.552, 2.682, 7.833], [6.211, 5.377, 9.611], [4.656, 2.694, 9.643], [3.104, 5.382, 9.637], [7.76, 2.694, 9.65], [6.209, 0.002, 9.66], [7.781, 8.063, 9.668], [9.335, 5.379, 9.684], [9.311, 0.002, 9.664], [1.552, 2.678, 9.748], [4.658, 6.275, 10.204], [6.207, 3.588, 10.235], [7.764, 6.263, 10.221], [7.761, 0.906, 10.254], [4.658, 0.91, 10.274], [10.885, 6.283, 10.306], [3.112, 3.599, 10.268], [9.301, 3.585, 10.301], [1.564, 0.859, 10.316], [6.161, 3.763, 12.252], [4.797, 6.133, 12.19], [7.58, 6.04, 12.18], [7.486, 0.978, 12.218], [11.259, 6.383, 12.268], [4.871, 1.12, 12.24], [3.448, 3.837, 12.201], [8.93, 3.727, 12.238], [1.601, 0.341, 12.223], [9.384, 1.596, 13.833], [8.436, 7.508, 14.03], [10.708, 4.228, 13.988], [13.314, 7.136, 14.502], [6.365, 3.141, 14.753], [10.692, 6.736, 14.864], [2.861, 1.961, 13.867], [6.663, 6.976, 15.812], [8.802, 2.876, 15.901], [4.768, 5.034, 15.884], [6.78, 0.867, 15.983], [10.038, 5.1, 16.737], [2.708, 0.912, 17.39], [7.201, 4.622, 17.083], [9.338, 0.458, 16.898], [4.166, 2.447, 15.971], [3.113, 4.8, 17.882], [5.366, 0.894, 18.128], [10.406, 2.82, 18.152], [8.387, 6.718, 18.232], [6.53, 3.156, 19.086], [13.513, 7.104, 18.974], [3.57, 2.559, 19.386], [10.805, 6.554, 19.402], [8.985, 2.833, 20.242], [6.686, 6.957, 20.158], [7.264, 0.804, 20.186], [4.785, 4.778, 20.106], [3.178, 0.934, 21.431], [10.016, 5.122, 21.416]]}, "structure_relaxed_in_r2scan": {"lattice_angstrom": [[9.318, 0.0, 0.0], [4.659, 8.069, 0.0], [-4.689, -0.602, 36.526]], "species": ["Ga", "Ga", "Ga", "Ga", "Ga", "Ga", "Ga", "Ga", "Ga", "Ga", "Ga", "Ga", "Ga", "Ga", "Ga", "Al", "Al", "Al", "Al", "Al", "Al", "Al", "Al", "Al", "N", "N", "N", "N", "N", "N", "N", "N", "N", "Al", "Al", "Al", "Al", "Al", "Al", "Al", "Al", "Al", "N", "N", "N", "N", "N", "N", "N", "N", "N", "Al", "Al", "Al", "Al", "Al", "Al", "Al", "Al", "Al", "N", "N", "N", "N", "N", "N", "N", "N", "N", "Al", "Al", "Al", "Al", "Al", "Al", "Al", "Al", "Al", "N", "N", "N", "N", "N", "N", "N", "N", "N", "Al", "Al", "Al", "Al", "Al", "Al", "Al", "Al", "Al", "N", "N", "N", "N", "N", "N", "N", "N", "N", "Al", "Al", "Al", "Al", "Al", "Al", "Al", "Al", "Al", "N", "N", "N", "N", "N", "N", "N", "N", "N", "Al", "Al", "Al", "Al", "Al", "Al", "Al", "Al", "Al", "N", "N", "N", "N", "N", "N", "N", "N", "N", "Al", "Al", "Al", "Al", "Al", "Al", "Al", "Al", "Al", "N", "N", "N", "N", "N", "N", "N", "N", "N", "Al", "Al", "Al", "Al", "Al", "Al", "Al", "Al", "Al", "N", "N", "N", "N", "N", "N", "N", "N", "N", "Ga", "Ga", "Ga", "Ga", "Ga", "Ga", "Ga", "Ga", "Ga", "Ga", "Ga", "Ga", "Ga", "Ga", "Ga", "Ga", "Ga", "Ga", "Ga", "Ga", "Ga", "Ga", "Ga", "Ga", "Ga", "Ga", "Ga", "Ga", "Ga", "Ga", "Ga", "Ga", "Ga", "Ga", "Ga", "Ga", "Ga", "Ga", "Ga"], "cartesian_positions_angstrom": [[12.136, 5.763, -15.753], [5.216, 1.74, -14.954], [10.626, 1.001, -14.714], [4.647, -0.65, -14.359], [7.829, 5.402, -14.559], [11.289, 7.74, -12.74], [4.47, 3.002, -12.848], [9.86, 5.31, -12.748], [3.222, 5.348, -13.221], [1.9, 2.886, -12.873], [9.118, 3.234, -14.451], [5.881, 5.229, -12.806], [4.609, 7.672, -12.811], [7.264, 7.829, -12.825], [7.077, 2.571, -12.782], [4.65, 2.7, -10.288], [3.094, 5.39, -10.236], [6.228, -0.001, -10.256], [9.325, 5.374, -10.269], [1.545, 2.696, -10.305], [6.208, 5.374, -10.258], [-0.009, 0.015, -10.271], [7.729, 2.681, -10.265], [7.742, 8.062, -10.298], [3.093, 3.6, -9.664], [10.872, 6.275, -9.633], [9.296, 3.572, -9.683], [4.649, 0.892, -9.706], [7.767, 0.903, -9.635], [6.195, 3.59, -9.64], [4.65, 6.28, -9.668], [7.764, 6.27, -9.674], [1.546, 0.908, -9.67], [3.097, 3.589, -7.761], [10.867, 6.276, -7.742], [6.203, 3.587, -7.75], [4.651, 0.896, -7.784], [9.308, 3.582, -7.773], [7.763, 0.901, -7.747], [4.655, 6.28, -7.758], [7.762, 6.275, -7.768], [1.548, 0.902, -7.769], [12.424, 5.381, -7.164], [6.202, 0.005, -7.171], [7.759, 2.694, -7.162], [4.648, 2.685, -7.175], [9.311, 5.375, -7.172], [10.863, 2.693, -7.172], [7.761, 8.07, -7.181], [6.207, 5.384, -7.17], [13.976, 8.071, -7.167], [-0.0, 0.001, -5.268], [10.866, 2.691, -5.272], [12.423, 5.38, -5.266], [7.763, 8.07, -5.277], [4.654, 2.687, -5.273], [6.209, 5.382, -5.27], [10.865, 8.072, -5.27], [7.762, 2.692, -5.267], [9.313, 5.378, -5.271], [7.762, 0.897, -4.681], [9.316, 3.587, -4.678], [10.868, 6.277, -4.683], [1.552, 0.898, -4.682], [3.103, 3.586, -4.681], [4.657, 6.277, -4.679], [4.655, 0.897, -4.68], [6.207, 3.587, -4.682], [7.763, 6.278, -4.682], [7.765, 0.897, -2.781], [9.318, 3.586, -2.781], [10.871, 6.276, -2.781], [1.553, 0.897, -2.781], [3.106, 3.586, -2.781], [4.659, 6.276, -2.781], [4.659, 0.897, -2.781], [6.212, 3.586, -2.781], [7.765, 6.276, -2.781], [0.0, 0.0, -2.193], [10.871, 2.69, -2.193], [12.424, 5.38, -2.193], [7.765, 8.069, -2.193], [4.659, 2.69, -2.193], [6.212, 5.38, -2.193], [10.871, 8.069, -2.193], [7.765, 2.69, -2.193], [9.318, 5.38, -2.193], [0.0, 0.0, -0.294], [10.871, 2.69, -0.294], [12.424, 5.38, -0.294], [7.765, 8.069, -0.294], [4.659, 2.69, -0.294], [6.212, 5.38, -0.294], [10.871, 8.069, -0.294], [7.765, 2.69, -0.294], [9.318, 5.38, -0.294], [7.765, 0.897, 0.294], [9.318, 3.586, 0.294], [10.871, 6.276, 0.294], [1.553, 0.897, 0.294], [3.106, 3.586, 0.294], [4.659, 6.276, 0.294], [4.659, 0.897, 0.294], [6.212, 3.586, 0.294], [7.765, 6.276, 0.294], [7.765, 0.897, 2.193], [9.318, 3.586, 2.193], [10.871, 6.276, 2.193], [1.553, 0.897, 2.193], [3.106, 3.586, 2.193], [4.659, 6.276, 2.193], [4.659, 0.897, 2.193], [6.212, 3.586, 2.193], [7.765, 6.276, 2.193], [0.0, 0.0, 2.781], [10.871, 2.69, 2.781], [12.424, 5.38, 2.781], [7.765, 8.069, 2.781], [4.659, 2.69, 2.781], [6.212, 5.38, 2.781], [10.871, 8.069, 2.781], [7.765, 2.69, 2.781], [9.318, 5.38, 2.781], [-0.001, -0.006, 4.684], [10.869, 2.681, 4.681], [12.422, 5.371, 4.684], [7.765, 8.062, 4.684], [4.655, 2.681, 4.683], [6.212, 5.374, 4.686], [10.87, 8.062, 4.679], [7.767, 2.682, 4.685], [9.319, 5.371, 4.682], [7.762, 0.886, 5.271], [9.322, 3.578, 5.278], [10.869, 6.271, 5.268], [1.553, 0.89, 5.277], [3.1, 3.576, 5.274], [4.655, 6.271, 5.265], [4.661, 0.886, 5.271], [6.211, 3.575, 5.256], [7.771, 6.27, 5.27], [6.21, 3.568, 7.152], [10.868, 6.264, 7.166], [4.659, 0.877, 7.173], [4.652, 6.267, 7.166], [7.777, 6.264, 7.173], [7.762, 0.879, 7.174], [3.09, 3.563, 7.179], [9.328, 3.569, 7.186], [1.553, 0.885, 7.185], [6.214, 5.364, 7.703], [4.654, 2.672, 7.736], [12.412, 5.362, 7.743], [7.764, 2.674, 7.739], [10.868, 8.048, 7.783], [3.109, -0.013, 7.768], [9.331, 5.364, 7.776], [9.315, -0.009, 7.762], [1.548, 2.664, 7.813], [6.212, 5.356, 9.584], [4.653, 2.671, 9.63], [3.104, 5.352, 9.637], [7.757, 2.672, 9.633], [6.212, -0.019, 9.699], [7.78, 8.044, 9.678], [9.331, 5.357, 9.689], [9.304, -0.022, 9.669], [1.545, 2.65, 9.754], [4.659, 6.243, 10.144], [6.203, 3.573, 10.162], [7.76, 6.241, 10.181], [7.764, 0.891, 10.244], [4.656, 0.893, 10.255], [10.89, 6.253, 10.313], [3.11, 3.567, 10.231], [9.295, 3.563, 10.263], [1.559, 0.83, 10.299], [6.181, 3.68, 12.209], [4.829, 6.022, 12.131], [7.528, 6.004, 12.154], [7.499, 1.173, 12.231], [11.214, 6.096, 12.287], [4.906, 1.188, 12.238], [3.444, 3.758, 12.198], [8.843, 3.686, 12.214], [1.545, 0.318, 12.228], [9.543, 1.689, 13.83], [8.391, 7.629, 13.836], [10.57, 4.19, 14.014], [13.012, 7.333, 13.986], [6.208, 3.315, 14.806], [10.594, 6.89, 14.734], [2.916, 2.042, 14.02], [6.974, 7.215, 15.849], [8.78, 2.994, 16.019], [4.795, 5.523, 15.652], [6.756, 1.006, 15.881], [10.22, 5.182, 16.6], [2.756, 0.922, 17.7], [7.12, 4.824, 16.876], [9.395, 0.455, 16.222], [4.021, 2.82, 16.188], [3.302, 4.95, 17.781], [5.378, 1.162, 18.037], [10.667, 2.993, 18.014], [8.473, 6.612, 18.192], [6.614, 3.386, 18.883], [13.506, 7.382, 18.434], [3.851, 2.87, 19.447], [10.836, 6.766, 19.232], [9.065, 2.974, 19.902], [6.515, 7.574, 19.816], [7.405, 0.969, 19.836], [4.923, 5.316, 19.947], [3.247, 0.307, 21.812], [10.02, 5.134, 21.122]]}}, {"contact_face": "(001)", "contact_strains_percent": [6.2, 4.3], "area_angstrom2": 75.2, "formula": "Al81Ga48N81", "electron_barrier_eV": 2.48, "hole_barrier_eV": 3.13, "interface_energy_J_per_m2": 1.52, "rough_electron_barrier_at_the_opposite_face_eV": 2.47, "k_mesh": [4, 4, 1], "largest_force_eV_per_angstrom": 0.083, "relaxation_settled": true, "thickest_mixed_layer_angstrom": 0.0, "contact_atoms": 48, "contact_atoms_over_3.6_angstrom_from_the_semiconductors": 30, "structure_from_the_learned_potential": {"lattice_angstrom": [[9.318, 0.0, 0.0], [4.659, 8.069, 0.0], [-0.921, -2.535, 35.189]], "species": ["Ga", "Ga", "Ga", "Ga", "Ga", "Ga", "Ga", "Ga", "Ga", "Al", "Al", "Al", "Al", "Al", "Al", "Al", "Al", "Al", "N", "N", "N", "N", "N", "N", "N", "N", "N", "Al", "Al", "Al", "Al", "Al", "Al", "Al", "Al", "Al", "N", "N", "N", "N", "N", "N", "N", "N", "N", "Al", "Al", "Al", "Al", "Al", "Al", "Al", "Al", "Al", "N", "N", "N", "N", "N", "N", "N", "N", "N", "Al", "Al", "Al", "Al", "Al", "Al", "Al", "Al", "Al", "N", "N", "N", "N", "N", "N", "N", "N", "N", "Al", "Al", "Al", "Al", "Al", "Al", "Al", "Al", "Al", "N", "N", "N", "N", "N", "N", "N", "N", "N", "Al", "Al", "Al", "Al", "Al", "Al", "Al", "Al", "Al", "N", "N", "N", "N", "N", "N", "N", "N", "N", "Al", "Al", "Al", "Al", "Al", "Al", "Al", "Al", "Al", "N", "N", "N", "N", "N", "N", "N", "N", "N", "Al", "Al", "Al", "Al", "Al", "Al", "Al", "Al", "Al", "N", "N", "N", "N", "N", "N", "N", "N", "N", "Al", "Al", "Al", "Al", "Al", "Al", "Al", "Al", "Al", "N", "N", "N", "N", "N", "N", "N", "N", "N", "Ga", "Ga", "Ga", "Ga", "Ga", "Ga", "Ga", "Ga", "Ga", "Ga", "Ga", "Ga", "Ga", "Ga", "Ga", "Ga", "Ga", "Ga", "Ga", "Ga", "Ga", "Ga", "Ga", "Ga", "Ga", "Ga", "Ga", "Ga", "Ga", "Ga", "Ga", "Ga", "Ga", "Ga", "Ga", "Ga", "Ga", "Ga", "Ga"], "cartesian_positions_angstrom": [[5.296, 7.874, -12.797], [4.656, 2.5, -12.857], [8.102, 7.96, -12.846], [12.226, 6.112, -12.88], [6.088, 0.275, -12.922], [6.007, 5.026, -12.823], [10.965, 3.675, -12.636], [8.385, 2.24, -12.713], [8.64, 5.114, -12.755], [12.411, 5.393, -10.233], [4.668, 2.693, -10.249], [0.029, 0.002, -10.233], [6.192, 5.364, -10.199], [7.759, 8.072, -10.24], [10.88, 8.056, -10.242], [7.796, 2.665, -10.224], [10.876, 2.738, -10.224], [9.286, 5.366, -10.225], [4.649, 6.277, -9.662], [6.234, 3.563, -9.674], [1.568, 0.933, -9.68], [10.844, 6.267, -9.684], [4.666, 0.892, -9.682], [3.135, 3.609, -9.657], [7.777, 0.863, -9.669], [7.735, 6.282, -9.663], [9.313, 3.591, -9.619], [4.654, 6.278, -7.731], [6.219, 3.576, -7.738], [4.661, 0.896, -7.746], [10.862, 6.274, -7.74], [1.559, 0.91, -7.743], [3.116, 3.592, -7.733], [7.769, 0.887, -7.738], [7.757, 6.279, -7.732], [9.316, 3.588, -7.715], [12.418, 5.385, -7.181], [6.207, 5.373, -7.185], [4.67, 8.071, -7.184], [4.664, 2.687, -7.182], [10.87, 8.066, -7.186], [3.106, 0.004, -7.186], [1.561, 2.697, -7.175], [9.311, 5.386, -7.174], [7.766, 2.678, -7.174], [0.004, 0.001, -5.261], [10.875, 2.691, -5.258], [12.422, 5.381, -5.259], [7.766, 8.071, -5.263], [4.662, 2.688, -5.262], [6.211, 5.377, -5.261], [10.871, 8.068, -5.263], [7.765, 2.686, -5.257], [9.316, 5.382, -5.257], [7.766, 0.892, -4.692], [9.318, 3.586, -4.693], [10.87, 6.277, -4.69], [1.554, 0.898, -4.691], [3.109, 3.588, -4.691], [4.659, 6.276, -4.694], [4.66, 0.896, -4.692], [6.212, 3.585, -4.691], [7.761, 6.277, -4.693], [7.765, 0.897, -2.781], [9.318, 3.586, -2.781], [10.871, 6.276, -2.781], [1.553, 0.897, -2.781], [3.106, 3.586, -2.781], [4.659, 6.276, -2.781], [4.659, 0.897, -2.781], [6.212, 3.586, -2.781], [7.765, 6.276, -2.781], [0.0, 0.0, -2.193], [10.871, 2.69, -2.193], [12.424, 5.38, -2.193], [7.765, 8.069, -2.193], [4.659, 2.69, -2.193], [6.212, 5.38, -2.193], [10.871, 8.069, -2.193], [7.765, 2.69, -2.193], [9.318, 5.38, -2.193], [0.0, 0.0, -0.294], [10.871, 2.69, -0.294], [12.424, 5.38, -0.294], [7.765, 8.069, -0.294], [4.659, 2.69, -0.294], [6.212, 5.38, -0.294], [10.871, 8.069, -0.294], [7.765, 2.69, -0.294], [9.318, 5.38, -0.294], [7.765, 0.897, 0.294], [9.318, 3.586, 0.294], [10.871, 6.276, 0.294], [1.553, 0.897, 0.294], [3.106, 3.586, 0.294], [4.659, 6.276, 0.294], [4.659, 0.897, 0.294], [6.212, 3.586, 0.294], [7.765, 6.276, 0.294], [7.765, 0.897, 2.193], [9.318, 3.586, 2.193], [10.871, 6.276, 2.193], [1.553, 0.897, 2.193], [3.106, 3.586, 2.193], [4.659, 6.276, 2.193], [4.659, 0.897, 2.193], [6.212, 3.586, 2.193], [7.765, 6.276, 2.193], [0.0, 0.0, 2.781], [10.871, 2.69, 2.781], [12.424, 5.38, 2.781], [7.765, 8.069, 2.781], [4.659, 2.69, 2.781], [6.212, 5.38, 2.781], [10.871, 8.069, 2.781], [7.765, 2.69, 2.781], [9.318, 5.38, 2.781], [-0.002, -0.0, 4.674], [10.872, 2.691, 4.675], [12.422, 5.38, 4.674], [7.769, 8.07, 4.676], [4.661, 2.689, 4.674], [6.213, 5.378, 4.674], [10.871, 8.068, 4.674], [7.765, 2.688, 4.674], [9.321, 5.38, 4.674], [7.76, 0.895, 5.284], [9.316, 3.587, 5.279], [10.872, 6.278, 5.292], [1.551, 0.896, 5.27], [3.109, 3.587, 5.283], [4.656, 6.274, 5.275], [4.665, 0.897, 5.287], [6.212, 3.583, 5.278], [7.768, 6.274, 5.272], [1.549, 0.897, 7.152], [7.774, 6.275, 7.154], [4.65, 6.274, 7.159], [3.112, 3.588, 7.171], [6.212, 3.581, 7.164], [9.314, 3.588, 7.165], [7.755, 0.893, 7.173], [4.669, 0.899, 7.178], [10.871, 6.279, 7.185], [3.107, 0.001, 7.748], [10.871, 2.692, 7.758], [6.213, 5.381, 7.747], [9.311, -0.003, 7.764], [12.422, 5.378, 7.802], [9.321, 5.377, 7.794], [4.664, 2.692, 7.801], [7.763, 2.686, 7.787], [10.872, 8.066, 7.833], [6.228, 5.393, 9.607], [1.55, 2.686, 9.625], [3.103, 0.004, 9.615], [9.314, -0.001, 9.637], [12.419, 5.373, 9.69], [9.318, 5.375, 9.685], [7.77, 2.688, 9.669], [4.665, 2.691, 9.694], [10.866, 8.062, 9.74], [1.543, 0.891, 10.208], [4.663, 6.279, 10.241], [7.769, 6.29, 10.236], [3.099, 3.574, 10.279], [9.321, 3.575, 10.264], [6.229, 3.607, 10.262], [7.781, 0.896, 10.304], [4.637, 0.899, 10.288], [10.867, 6.255, 10.342], [5.002, 6.185, 12.159], [1.596, 0.96, 12.192], [6.305, 3.999, 12.179], [2.844, 3.419, 12.23], [7.611, 6.501, 12.218], [9.487, 3.406, 12.239], [8.069, 1.006, 12.243], [4.231, 0.766, 12.22], [10.86, 6.059, 12.32], [6.169, 0.196, 13.763], [7.467, 2.799, 14.112], [4.783, 2.708, 13.847], [8.9, 5.266, 14.034], [3.509, 5.259, 13.985], [4.83, 7.801, 14.069], [6.834, 5.274, 15.916], [4.012, 1.232, 15.945], [11.06, 5.353, 15.737], [8.57, 1.089, 16.022], [10.924, 7.794, 16.193], [9.075, 3.604, 16.157], [6.596, 7.809, 15.906], [4.559, 3.88, 16.17], [6.334, 3.786, 18.217], [9.287, 7.741, 18.138], [11.25, 3.655, 17.698], [14.177, 7.776, 18.211], [7.0, 1.312, 18.198], [8.565, 5.298, 18.086], [2.388, 1.248, 18.185], [3.873, 5.411, 18.202], [5.836, 5.623, 20.13], [4.204, 1.257, 20.174], [10.687, 4.842, 19.939], [8.446, 1.072, 20.368], [10.848, 7.42, 20.285], [8.172, 3.992, 20.34], [6.394, 8.132, 20.471], [3.826, 3.784, 20.319]]}, "structure_relaxed_in_r2scan": {"lattice_angstrom": [[9.318, 0.0, 0.0], [4.659, 8.069, 0.0], [-0.966, -2.532, 34.907]], "species": ["Ga", "Ga", "Ga", "Ga", "Ga", "Ga", "Ga", "Ga", "Ga", "Al", "Al", "Al", "Al", "Al", "Al", "Al", "Al", "Al", "N", "N", "N", "N", "N", "N", "N", "N", "N", "Al", "Al", "Al", "Al", "Al", "Al", "Al", "Al", "Al", "N", "N", "N", "N", "N", "N", "N", "N", "N", "Al", "Al", "Al", "Al", "Al", "Al", "Al", "Al", "Al", "N", "N", "N", "N", "N", "N", "N", "N", "N", "Al", "Al", "Al", "Al", "Al", "Al", "Al", "Al", "Al", "N", "N", "N", "N", "N", "N", "N", "N", "N", "Al", "Al", "Al", "Al", "Al", "Al", "Al", "Al", "Al", "N", "N", "N", "N", "N", "N", "N", "N", "N", "Al", "Al", "Al", "Al", "Al", "Al", "Al", "Al", "Al", "N", "N", "N", "N", "N", "N", "N", "N", "N", "Al", "Al", "Al", "Al", "Al", "Al", "Al", "Al", "Al", "N", "N", "N", "N", "N", "N", "N", "N", "N", "Al", "Al", "Al", "Al", "Al", "Al", "Al", "Al", "Al", "N", "N", "N", "N", "N", "N", "N", "N", "N", "Al", "Al", "Al", "Al", "Al", "Al", "Al", "Al", "Al", "N", "N", "N", "N", "N", "N", "N", "N", "N", "Ga", "Ga", "Ga", "Ga", "Ga", "Ga", "Ga", "Ga", "Ga", "Ga", "Ga", "Ga", "Ga", "Ga", "Ga", "Ga", "Ga", "Ga", "Ga", "Ga", "Ga", "Ga", "Ga", "Ga", "Ga", "Ga", "Ga", "Ga", "Ga", "Ga", "Ga", "Ga", "Ga", "Ga", "Ga", "Ga", "Ga", "Ga", "Ga"], "cartesian_positions_angstrom": [[5.152, 7.956, -12.83], [4.389, 2.438, -12.922], [8.067, 7.93, -12.807], [12.373, 5.884, -12.796], [6.149, 0.293, -12.886], [5.749, 4.81, -12.749], [10.953, 3.614, -12.683], [8.447, 2.264, -12.744], [8.469, 5.056, -12.701], [12.422, 5.411, -10.27], [4.663, 2.695, -10.295], [0.022, -0.01, -10.274], [6.194, 5.357, -10.242], [7.763, 8.072, -10.274], [10.868, 8.074, -10.299], [7.809, 2.664, -10.267], [10.864, 2.738, -10.256], [9.271, 5.369, -10.276], [4.663, 6.279, -9.641], [6.237, 3.552, -9.678], [1.561, 0.932, -9.686], [10.835, 6.277, -9.692], [4.66, 0.905, -9.672], [3.128, 3.613, -9.67], [7.777, 0.865, -9.667], [7.728, 6.284, -9.649], [9.316, 3.596, -9.612], [4.66, 6.279, -7.749], [6.22, 3.573, -7.766], [4.66, 0.901, -7.771], [10.856, 6.279, -7.778], [1.557, 0.91, -7.772], [3.114, 3.596, -7.765], [7.769, 0.887, -7.765], [7.754, 6.28, -7.754], [9.317, 3.592, -7.736], [12.414, 5.389, -7.175], [6.208, 5.368, -7.169], [4.669, 8.074, -7.17], [4.662, 2.692, -7.173], [10.869, 8.069, -7.176], [3.104, 0.007, -7.174], [1.562, 2.697, -7.168], [9.31, 5.389, -7.162], [7.766, 2.679, -7.164], [0.004, 0.003, -5.271], [10.875, 2.692, -5.27], [12.42, 5.383, -5.273], [7.764, 8.073, -5.274], [4.66, 2.691, -5.273], [6.211, 5.376, -5.27], [10.87, 8.069, -5.275], [7.764, 2.686, -5.268], [9.316, 5.384, -5.267], [7.765, 0.894, -4.68], [9.318, 3.588, -4.682], [10.87, 6.278, -4.678], [1.554, 0.9, -4.678], [3.108, 3.59, -4.68], [4.658, 6.277, -4.683], [4.659, 0.898, -4.682], [6.213, 3.585, -4.678], [7.762, 6.279, -4.68], [7.765, 0.897, -2.781], [9.318, 3.586, -2.781], [10.871, 6.276, -2.781], [1.553, 0.897, -2.781], [3.106, 3.586, -2.781], [4.659, 6.276, -2.781], [4.659, 0.897, -2.781], [6.212, 3.586, -2.781], [7.765, 6.276, -2.781], [0.0, 0.0, -2.193], [10.871, 2.69, -2.193], [12.424, 5.38, -2.193], [7.765, 8.069, -2.193], [4.659, 2.69, -2.193], [6.212, 5.38, -2.193], [10.871, 8.069, -2.193], [7.765, 2.69, -2.193], [9.318, 5.38, -2.193], [0.0, 0.0, -0.294], [10.871, 2.69, -0.294], [12.424, 5.38, -0.294], [7.765, 8.069, -0.294], [4.659, 2.69, -0.294], [6.212, 5.38, -0.294], [10.871, 8.069, -0.294], [7.765, 2.69, -0.294], [9.318, 5.38, -0.294], [7.765, 0.897, 0.294], [9.318, 3.586, 0.294], [10.871, 6.276, 0.294], [1.553, 0.897, 0.294], [3.106, 3.586, 0.294], [4.659, 6.276, 0.294], [4.659, 0.897, 0.294], [6.212, 3.586, 0.294], [7.765, 6.276, 0.294], [7.765, 0.897, 2.193], [9.318, 3.586, 2.193], [10.871, 6.276, 2.193], [1.553, 0.897, 2.193], [3.106, 3.586, 2.193], [4.659, 6.276, 2.193], [4.659, 0.897, 2.193], [6.212, 3.586, 2.193], [7.765, 6.276, 2.193], [0.0, 0.0, 2.781], [10.871, 2.69, 2.781], [12.424, 5.38, 2.781], [7.765, 8.069, 2.781], [4.659, 2.69, 2.781], [6.212, 5.38, 2.781], [10.871, 8.069, 2.781], [7.765, 2.69, 2.781], [9.318, 5.38, 2.781], [0.003, 0.007, 4.682], [10.877, 2.699, 4.684], [12.428, 5.388, 4.682], [7.773, 8.079, 4.686], [4.666, 2.697, 4.682], [6.216, 5.386, 4.684], [10.877, 8.078, 4.681], [7.769, 2.696, 4.682], [9.326, 5.389, 4.684], [7.768, 0.904, 5.274], [9.322, 3.595, 5.265], [10.88, 6.289, 5.278], [1.557, 0.905, 5.262], [3.116, 3.597, 5.274], [4.661, 6.284, 5.268], [4.672, 0.908, 5.278], [6.218, 3.592, 5.27], [7.772, 6.285, 5.262], [1.561, 0.914, 7.16], [7.781, 6.294, 7.16], [4.66, 6.289, 7.169], [3.125, 3.606, 7.179], [6.22, 3.594, 7.172], [9.326, 3.604, 7.166], [7.771, 0.909, 7.178], [4.685, 0.918, 7.186], [10.889, 6.298, 7.187], [3.122, 0.024, 7.722], [10.884, 2.71, 7.733], [6.221, 5.395, 7.728], [9.325, 0.013, 7.749], [12.434, 5.395, 7.788], [9.335, 5.398, 7.745], [4.673, 2.71, 7.788], [7.775, 2.702, 7.762], [10.891, 8.087, 7.81], [6.232, 5.405, 9.611], [1.567, 2.715, 9.623], [3.125, 0.036, 9.61], [9.338, 0.018, 9.65], [12.435, 5.396, 9.71], [9.336, 5.402, 9.646], [7.787, 2.713, 9.67], [4.681, 2.713, 9.715], [10.897, 8.097, 9.747], [1.568, 0.92, 10.165], [4.681, 6.301, 10.228], [7.783, 6.313, 10.143], [3.114, 3.598, 10.259], [9.335, 3.616, 10.202], [6.248, 3.623, 10.242], [7.817, 0.928, 10.297], [4.665, 0.918, 10.256], [10.876, 6.288, 10.289], [5.055, 6.159, 12.177], [1.649, 1.07, 12.178], [6.336, 4.037, 12.192], [2.815, 3.428, 12.239], [7.746, 6.448, 12.136], [9.491, 3.472, 12.212], [8.226, 1.101, 12.252], [4.312, 0.683, 12.225], [10.703, 6.156, 12.28], [6.41, 0.237, 13.726], [7.472, 2.881, 14.162], [4.78, 2.667, 13.784], [8.931, 5.247, 14.14], [3.356, 5.355, 13.878], [4.904, 7.81, 14.069], [6.386, 5.04, 15.82], [4.021, 0.941, 15.755], [11.038, 5.24, 15.788], [9.053, 0.844, 16.267], [11.092, 7.841, 16.149], [8.798, 3.429, 16.373], [7.278, 7.231, 14.692], [4.203, 3.684, 16.098], [5.563, 3.352, 18.304], [9.252, 7.505, 17.922], [11.274, 3.5, 17.659], [14.864, 6.901, 17.625], [7.178, 1.421, 18.013], [7.914, 5.361, 17.946], [2.358, 1.069, 17.794], [3.026, 6.181, 18.049], [5.624, 5.596, 19.904], [4.387, 1.126, 19.843], [10.412, 4.378, 19.906], [8.464, 1.15, 20.119], [10.962, 7.122, 20.012], [7.882, 3.939, 20.075], [6.335, 8.23, 20.052], [3.683, 3.689, 20.025]]}}], "notes_on_the_results": {"notes": ["in cells 1 and 3 the thin contact has sheared, changed its structure or lost its order, as most atoms in its middle have left its crystal's sites, and the interface energy includes what that gained"]}, "run_times": ["structure search with the learned potential PET-MAD, 3 runs (210 to 216 atoms): 1,007 to 1,036 s each on 16 vCPUs (AMD EPYC).", "r²SCAN relaxation in our DFT code, 3 runs (210 to 216 atoms): 257 to 560 s each on 16 vCPUs (AMD EPYC, Intel Xeon).", "r²SCAN single point in our DFT code (214 atoms): 1,384 s on 16 vCPUs (AMD EPYC).", "r²SCAN single point in our DFT code, 2 runs (210 to 216 atoms): 178 to 263 s each on 16 vCPUs (AMD EPYC)."]}